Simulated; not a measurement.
{"formula": "AgCO2N6", "space_group": "P2/c", "property": "spin–orbit splittings at the band edges", "method": {"name": "r²SCAN with spin–orbit coupling", "program": "dft", "known_error": "In our tests on 11 semiconductors with no atom heavier than tellurium, r²SCAN's split-off energies were typically 5% under the measured ones (in Carrier and Wei, arXiv:cond-mat/0403409), while its gaps are usually too narrow, and its spin splittings have had only one test against measurement (Sakano et al., arXiv:1205.3005)."}, "notes": ["The bands, and so the gap, were made self-consistent with spin–orbit coupling, with no atom moved.", "The crystal has an inversion, which with time reversal keeps every level twofold, so no band's spins are split.", "Coordinates of k are in the reciprocal axes of the conventional cell.", "The remaining notes are on the crystal's structure and ground state.", "r²SCAN puts Cu's and Ag's filled d levels too high, so such a compound's gap is typically 0.6 to 1.1 eV too narrow, and can close."], "structure": {"cell": {"a": 6.696, "b": 5.107, "c": 14.26, "beta": 93.16}, "sites": [["Ag", "2a", 0, 0, 0], ["Ag", "2e", 0, 0.0139, 0.25], ["C", "4g", 0.4575, 0.2053, 0.2026], ["O", "4g", 0.0244, 0.3784, 0.8658], ["O", "4g", 0.3261, 0.3049, 0.8215], ["N", "4g", 0.2014, 0.448, 0.8568], ["N", "4g", 0.2436, 0.3065, 0.3863], ["N", "4g", 0.2613, 0.1627, 0.0813], ["N", "4g", 0.2707, 0.149, 0.1756], ["N", "4g", 0.4308, 0.2286, 0.0495], ["N", "4g", 0.4428, 0.2556, 0.3754]], "relaxed_in": "r²SCAN", "starting_structure": "a calculated one from the Materials Cloud three-dimensional crystals database, as copied in the data set Massive Atomic Diversity"}, "values": {"r²SCAN_gap_without_the_coupling_eV": 2.31, "r²SCAN_gap_with_the_coupling_eV": 2.29, "valence_top_at": "zone-boundary point k = (0, 0.5, 0)", "conduction_bottom_at": "zone-boundary point k = (0.5, 0.5, 0)", "valence_spin_splitting_meV": 0, "valence_spin_splitting_coefficient_α_eV_Å": 0, "conduction_spin_splitting_meV": 0, "conduction_spin_splitting_coefficient_α_eV_Å": 0}, "ground_state": {"method": "r²SCAN", "program": "dft", "energy_above_hull_meV_per_atom": 772, "magnetic_order": "none"}, "notes_on_the_results": {"notes": ["Without the coupling, neither edge is a threefold level that lies clear of the other bands, so no split-off energy is given."]}, "run_times": {"this_property": ["r²SCAN+SOC single point with band energies (40 atoms, 24 k-points, with a search for the band edges over many further k-points): 43 s on 16 vCPUs (Intel Xeon)."]}}